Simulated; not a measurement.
{"formula": "RbDyCdBr6", "space_group": "P-31c", "property": "relaxed structure and formation energy", "method": {"name": "r²SCAN+rVV10", "program": "our DFT code"}, "notes": ["A learned potential took the relaxation's first steps, and DFT finished it. No distortion of lower symmetry was looked for, except any that an order of spins or orbitals brings, so the crystal may be unstable against one.", "The hull is built from a list of measured and predicted phases of these elements, in the same method. Most of those were relaxed by a learned potential and then loosely by DFT, which in a few left the potential's cell as it was.", "Our list of phases has no other structure of this formula, so none was compared.", "Dy is calculated as trivalent, with its 4f electrons held in the core, so their moment and levels are left out. Its PAW file is pslibrary's, regenerated with an added f projector that was set by agreement with VASP.", "Holding 4f in the core leaves false steps in formation energy from one lanthanide to the next. The energy above the hull mostly cancels these steps. A frozen 4f shell overstates the lanthanides' contraction. In our r²SCAN tests against measured cells, insulators' volumes were typically 2% too large with Pr or Nd and 1 to 2% too small with Dy to Tm, against 0.5% too large with Y, La or Lu.", "The gap in r²SCAN+rVV10 is usually too narrow, but the 4f levels that are left out, above all Pr's and Tb's, can really lie inside a wide gap, and make the real one narrower still."], "structure": {"cell": {"a": 7.207, "c": 14.478}, "sites": [["Rb", "2b", 0, 0, 0], ["Dy", "2c", "1/3", "2/3", 0.25], ["Cd", "2d", "2/3", "1/3", 0.25], ["Br", "12i", -0.0015, 0.3751, 0.1379]], "relaxed_in": "r²SCAN+rVV10", "before_relaxation": {"source": "a calculated one from the Alexandria database", "space_group": "P-31c", "cell": {"a": 7.319, "c": 15.271}, "sites": [["Rb", "2b", 0, 0, 0], ["Dy", "2c", "1/3", "2/3", 0.25], ["Cd", "2d", "2/3", "1/3", 0.25], ["Br", "12i", 0.0006, 0.376, 0.143]]}}, "values": {"formation_energy_eV_per_atom": -1.736, "energy_above_hull_meV_per_atom": 31, "band_gap_eV": 3.99, "gap_is_direct": true, "least_direct_gap_eV": 3.99, "density_g_per_cm3": 4.28, "volume_Å3_per_atom": 36.18, "magnetic_order_without_4f_moments": "none", "dimensions_of_bonding": 3, "is_polar": false, "nearest_neighbours_Å": {"Cd–Br": 2.78, "Dy–Br": 2.79, "Rb–Br": 3.37}, "neighbours": {"Rb": "6 Br at 3.37 Å [RbBr₆ octahedron]", "Dy": "6 Br at 2.79 Å [DyBr₆ octahedron, angles 83 to 99°]", "Cd": "6 Br at 2.78 Å [CdBr₆ octahedron, angles 84 to 99°]", "Br": "1 Cd at 2.78 Å, 1 Dy at 2.79 Å and 1 Rb at 3.37 Å"}, "lowest_mixture_of_other_formulas": [{"formula": "Rb2DyBr5", "space_group": "Pnma", "share_of_atoms": 0.444, "formation_energy_eV_per_atom": -2.123, "structure_is_by_analogy": true}, {"formula": "CdBr2", "space_group": "P6_3mc", "share_of_atoms": 0.333, "formation_energy_eV_per_atom": -1.048, "structure_is_from": "the Materials Project"}, {"formula": "DyBr3", "space_group": "Cmcm", "share_of_atoms": 0.222, "formation_energy_eV_per_atom": -2.133, "structure_is_by_analogy": true}], "energy_above_that_mixture_meV_per_atom": 31}, "notes_on_the_results": {"notes": ["Through its 6 Br, Dy shares edges with 3 Cd. Through its 6 Br, Cd shares edges with 3 Dy. That count leaves out Rb.", "The formation energy is relative to bcc Rb, hcp Dy (taken without spin, though weak 5d moments would lower that metal by about 20 meV per atom in r²SCAN with 4f frozen), hcp Cd and solid Br₂.", "No moments survive from a start with parallel spins.", "The band gap is direct, at Γ."], "on_the_method": {"known_error": "On compounds with a large volume per atom in our tests, it missed measured formation enthalpies by 0.06 eV per atom and volumes by 1.7% on average. Its competing phases and elements may have used any of our builds. Put on one zero, their energies agreed within 0.13 meV per atom in nine of ten, but about one magnetic run in fifty ended in another state."}}, "run_times": {"relaxation_and_ground_state": ["The learned potential PET-OMat, first guess at the structure, which DFT may not use (18 atoms): 7 s on 4 vCPUs (AMD EPYC).", "Our DFT code, r²SCAN+rVV10 single point (18 atoms, 32 k-points, spin-polarised): 6 s on 16 vCPUs (AMD EPYC).", "Our DFT code, r²SCAN+rVV10 relaxation, 2 runs (18 atoms): 9 s (32 k-points, 7 steps) and 9 s (75 k-points, 2 steps) on 16 vCPUs.", "Our DFT code, r²SCAN+rVV10 single point with band energies, 2 runs (18 atoms, 32 k-points): 6 s (bands at 15 k-points) and 13 s (bands at 28 k-points) on 16 vCPUs.", "Together these used 12 vCPU-minutes."]}}